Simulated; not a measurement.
{"material": "amorphous Ta₀.₇Si₀.₃O₂.₃₅ on GaN", "family": "amorphous insulators on GaN and silicon carbide", "design": {"channel": "GaN", "host": "Ta", "guest": "Si", "share": 0.3, "nitrogen": 0}, "what": "one periodic stack of amorphous Ta₀.₇Si₀.₃O₂.₃₅ and GaN(0001), with two interfaces", "formula": "Ga120Ta22H18N120O84Si10", "method": "Quenched from the melt with the learned potential PET-MAD, and partly relaxed in r²SCAN with the channel's inner planes held. The barriers use this stack's line-up, HSE06 edges for the channel, and dielectric-dependent PBE0 edges for the vibrating glass. The channel is two mirrored halves, whose backs are capped with hydrogen and face each other across a gap.", "check_against_measurements": {"summary": "Barriers for holes were compared with 18 photoemission values from three groups, mostly of simple oxides on GaN. A change of insulator within one group's values was 0.63 eV off, against 1.03 eV for predicting no change, but among the metal oxides alone it was hardly better than predicting no change. Barriers for electrons failed the same check (1.6 eV off, no better than no change), and oxynitrides, the interface's own dipole and the other properties are unchecked.", "properties": {"barrier for holes": {"bar": "missed, with an error in a change of 0.63 eV, where 0.5 was allowed and predicting no change gives 1.03", "least_change_taken_as_resolved": "0.65 eV"}}, "failed": {"barrier for electrons": "an error in a change of 1.63 eV, against a bar of 0.50 and 1.60 for predicting no change"}}, "known_limit": "Against 12 measured cases on GaN and SiC, ten of this method's conduction edges were within about 0.8 eV, as often high as low. MgO's was about 3 eV too low, and that of an oxide of Al and Ti 1.5 eV too high. So a change in the barrier for electrons between insulators was no better than predicting none.", "caveats": ["By our own rule, a cell is partly crystallised if its cations' strongest Bragg peak is over half a perfect crystal's. Glassy ones have 0.15 to 0.4 of it, and some lie between.", "The hybrid's gaps of these glasses can miss those of real films by about 2 eV either way. Silica's is 9.9 eV against a measured 8.9 (Afanas'ev and Stesmans, 2000), and MgO's barriers on GaN are 2.3 eV for holes and 0.1 for electrons, against a measured 1.2 and 2.8 (Supardan and colleagues, 2019)."], "against_photoemission": "This very pair wasn't compared. In the check's Ta₂O₅ on GaN, the insulator's conduction edge over the channel's valence edge is 0.78 eV above one group's measured value, and the barrier for holes is 0.44 eV above one group's measured value. This design may miss by another amount.", "quench_ps": 13.8, "partly_crystallised": false, "strongest_bragg_peak_of_the_cations": 0.236, "barriers_ev": {"electrons": 1.333, "holes": 1.7}, "r2scan_gap_at_one_k_point_ev": 2.34, "largest_force_left_ev_angstrom": 0.077, "structure_from_learned_potential": {"lattice_angstrom": [[9.567, 5.524, 0.0], [-9.567, 5.524, 0.0], [0.0, 0.0, 46.887]], "sites_fractional": [["Ga", 0.9988, 0.5004, 0.5958], ["Ga", 0.1685, 0.8297, 0.5998], ["Ga", 0.9995, 0.9974, 0.5963], ["Ga", 0.1621, 0.3332, 0.5982], ["Ga", 0.3286, 0.6633, 0.597], ["Ga", 0.3292, 0.17, 0.5992], ["Ga", 0.4976, 0.5003, 0.598], ["Ga", 0.6656, 0.8388, 0.5971], ["Ga", 0.4959, 0.0037, 0.5998], ["Ga", 0.6654, 0.3322, 0.598], ["Ga", 0.8319, 0.6667, 0.5994], ["Ga", 0.8315, 0.1666, 0.5973], ["N", 0.1641, 0.6657, 0.583], ["N", 0.3291, 0.0028, 0.5855], ["N", 0.163, 0.1681, 0.584], ["N", 0.3308, 0.4958, 0.5848], ["N", 0.4958, 0.8356, 0.5852], ["N", 0.4984, 0.3331, 0.585], ["N", 0.6655, 0.6699, 0.5854], ["N", 0.8352, 0.0023, 0.5838], ["N", 0.6652, 0.1666, 0.5848], ["N", 0.8297, 0.5007, 0.5845], ["N", 0.9998, 0.8292, 0.5857], ["N", 0.9981, 0.3314, 0.5835], ["Ga", 0.1664, 0.6671, 0.5424], ["Ga", 0.3325, 0.0003, 0.5438], ["Ga", 0.1666, 0.1673, 0.5429], ["Ga", 0.3328, 0.499, 0.543], ["Ga", 0.4992, 0.8342, 0.5433], ["Ga", 0.4994, 0.3328, 0.5433], ["Ga", 0.667, 0.6672, 0.5434], ["Ga", 0.834, 0.0008, 0.5425], ["Ga", 0.6663, 0.1665, 0.5431], ["Ga", 0.8327, 0.5002, 0.543], ["Ga", 0.0004, 0.832, 0.5435], ["Ga", 0.0001, 0.3327, 0.5425], ["N", 0.0, 0.5, 0.5294], ["N", 0.1667, 0.8333, 0.5294], ["N", 0.0, 0.0, 0.5294], ["N", 0.1667, 0.3333, 0.5294], ["N", 0.3333, 0.6667, 0.5294], ["N", 0.3333, 0.1667, 0.5294], ["N", 0.5, 0.5, 0.5294], ["N", 0.6667, 0.8333, 0.5294], ["N", 0.5, 0.0, 0.5294], ["N", 0.6667, 0.3333, 0.5294], ["N", 0.8333, 0.6667, 0.5294], ["N", 0.8333, 0.1667, 0.5294], ["Ga", 0.0, 0.5, 0.4876], ["Ga", 0.1667, 0.8333, 0.4876], ["Ga", 0.0, 0.0, 0.4876], ["Ga", 0.1667, 0.3333, 0.4876], ["Ga", 0.3333, 0.6667, 0.4876], ["Ga", 0.3333, 0.1667, 0.4876], ["Ga", 0.5, 0.5, 0.4876], ["Ga", 0.6667, 0.8333, 0.4876], ["Ga", 0.5, 0.0, 0.4876], ["Ga", 0.6667, 0.3333, 0.4876], ["Ga", 0.8333, 0.6667, 0.4876], ["Ga", 0.8333, 0.1667, 0.4876], ["N", 0.1667, 0.6667, 0.474], ["N", 0.3333, 1.0, 0.474], ["N", 0.1667, 0.1667, 0.474], ["N", 0.3333, 0.5, 0.474], ["N", 0.5, 0.8333, 0.474], ["N", 0.5, 0.3333, 0.474], ["N", 0.6667, 0.6667, 0.474], ["N", 0.8333, 1.0, 0.474], ["N", 0.6667, 0.1667, 0.474], ["N", 0.8333, 0.5, 0.474], ["N", 0.0, 0.8333, 0.474], ["N", 1.0, 0.3333, 0.474], ["Ga", 0.1667, 0.6667, 0.4322], ["Ga", 0.3333, 1.0, 0.4322], ["Ga", 0.1667, 0.1667, 0.4322], ["Ga", 0.3333, 0.5, 0.4322], ["Ga", 0.5, 0.8333, 0.4322], ["Ga", 0.5, 0.3333, 0.4322], ["Ga", 0.6667, 0.6667, 0.4322], ["Ga", 0.8333, 1.0, 0.4322], ["Ga", 0.6667, 0.1667, 0.4322], ["Ga", 0.8333, 0.5, 0.4322], ["Ga", 0.0, 0.8333, 0.4322], ["Ga", 1.0, 0.3333, 0.4322], ["N", 0.0, 0.5, 0.4186], ["N", 0.1667, 0.8333, 0.4186], ["N", 0.0, 0.0, 0.4186], ["N", 0.1667, 0.3333, 0.4186], ["N", 0.3333, 0.6667, 0.4186], ["N", 0.3333, 0.1667, 0.4186], ["N", 0.5, 0.5, 0.4186], ["N", 0.6667, 0.8333, 0.4186], ["N", 0.5, 0.0, 0.4186], ["N", 0.6667, 0.3333, 0.4186], ["N", 0.8333, 0.6667, 0.4186], ["N", 0.8333, 0.1667, 0.4186], ["Ga", 0.0, 0.5, 0.3768], ["Ga", 0.1667, 0.8333, 0.3768], ["Ga", 0.0, 0.0, 0.3768], ["Ga", 0.1667, 0.3333, 0.3768], ["Ga", 0.3333, 0.6667, 0.3768], ["Ga", 0.3333, 0.1667, 0.3768], ["Ga", 0.5, 0.5, 0.3768], ["Ga", 0.6667, 0.8333, 0.3768], ["Ga", 0.5, 0.0, 0.3768], ["Ga", 0.6667, 0.3333, 0.3768], ["Ga", 0.8333, 0.6667, 0.3768], ["Ga", 0.8333, 0.1667, 0.3768], ["N", 0.1667, 0.6667, 0.3632], ["N", 0.3333, 1.0, 0.3632], ["N", 0.1667, 0.1667, 0.3632], ["N", 0.3333, 0.5, 0.3632], ["N", 0.5, 0.8333, 0.3632], ["N", 0.5, 0.3333, 0.3632], ["N", 0.6667, 0.6667, 0.3632], ["N", 0.8333, 1.0, 0.3632], ["N", 0.6667, 0.1667, 0.3632], ["N", 0.8333, 0.5, 0.3632], ["N", 0.0, 0.8333, 0.3632], ["N", 1.0, 0.3333, 0.3632], ["H", 0.3333, 1.0, 0.3414], ["H", 0.1667, 0.1667, 0.3414], ["H", 0.3333, 0.5, 0.3414], ["H", 0.5, 0.8333, 0.3414], ["H", 0.6667, 0.6667, 0.3414], ["H", 0.6667, 0.1667, 0.3414], ["H", 0.8333, 0.5, 0.3414], ["H", 0.0, 0.8333, 0.3414], ["H", 1.0, 0.3333, 0.3414], ["Ga", 0.9988, 0.5061, 0.0009], ["Ga", 0.1685, 0.838, 0.0003], ["Ga", 0.0027, 0.0068, 0.9991], ["Ga", 0.1702, 0.3358, 0.9995], ["Ga", 0.3319, 0.6695, 0.0009], ["Ga", 0.3284, 0.1644, 0.0006], ["Ga", 0.5005, 0.5059, 0.0001], ["Ga", 0.6706, 0.8389, 0.0001], ["Ga", 0.4974, 0.0041, 0.0001], ["Ga", 0.6667, 0.3367, 0.001], ["Ga", 0.833, 0.6698, 0.0005], ["Ga", 0.8334, 0.1688, 0.0005], ["N", 0.1655, 0.67, 0.0147], ["N", 0.3326, 0.0021, 0.0151], ["N", 0.1662, 0.1699, 0.0147], ["N", 0.3334, 0.5033, 0.0137], ["N", 0.502, 0.8376, 0.0126], ["N", 0.4969, 0.3352, 0.0125], ["N", 0.6673, 0.6711, 0.0143], ["N", 0.8352, 0.0033, 0.0142], ["N", 0.6664, 0.1692, 0.0136], ["N", 0.8324, 0.5035, 0.0149], ["N", 0.0003, 0.838, 0.0128], ["N", 0.0023, 0.3383, 0.0123], ["Ga", 0.1665, 0.6673, 0.0556], ["Ga", 0.3331, 0.0001, 0.0558], ["Ga", 0.1663, 0.1667, 0.0555], ["Ga", 0.3332, 0.5001, 0.0552], ["Ga", 0.5006, 0.8341, 0.0549], ["Ga", 0.4992, 0.3334, 0.0549], ["Ga", 0.667, 0.6674, 0.0555], ["Ga", 0.834, 0.0001, 0.0554], ["Ga", 0.6666, 0.1668, 0.0552], ["Ga", 0.8335, 0.5008, 0.0558], ["Ga", 0.0003, 0.8344, 0.0548], ["Ga", 0.0008, 0.3341, 0.0548], ["N", 0.0, 0.5, 0.069], ["N", 0.1667, 0.8333, 0.069], ["N", 0.0, 0.0, 0.069], ["N", 0.1667, 0.3333, 0.069], ["N", 0.3333, 0.6667, 0.069], ["N", 0.3333, 0.1667, 0.069], ["N", 0.5, 0.5, 0.069], ["N", 0.6667, 0.8333, 0.069], ["N", 0.5, 0.0, 0.069], ["N", 0.6667, 0.3333, 0.069], ["N", 0.8333, 0.6667, 0.069], ["N", 0.8333, 0.1667, 0.069], ["Ga", 0.0, 0.5, 0.1108], ["Ga", 0.1667, 0.8333, 0.1108], ["Ga", 0.0, 0.0, 0.1108], ["Ga", 0.1667, 0.3333, 0.1108], ["Ga", 0.3333, 0.6667, 0.1108], ["Ga", 0.3333, 0.1667, 0.1108], ["Ga", 0.5, 0.5, 0.1108], ["Ga", 0.6667, 0.8333, 0.1108], ["Ga", 0.5, 0.0, 0.1108], ["Ga", 0.6667, 0.3333, 0.1108], ["Ga", 0.8333, 0.6667, 0.1108], ["Ga", 0.8333, 0.1667, 0.1108], ["N", 0.1667, 0.6667, 0.1244], ["N", 0.3333, 1.0, 0.1244], ["N", 0.1667, 0.1667, 0.1244], ["N", 0.3333, 0.5, 0.1244], ["N", 0.5, 0.8333, 0.1244], ["N", 0.5, 0.3333, 0.1244], ["N", 0.6667, 0.6667, 0.1244], ["N", 0.8333, 1.0, 0.1244], ["N", 0.6667, 0.1667, 0.1244], ["N", 0.8333, 0.5, 0.1244], ["N", 0.0, 0.8333, 0.1244], ["N", 1.0, 0.3333, 0.1244], ["Ga", 0.1667, 0.6667, 0.1662], ["Ga", 0.3333, 1.0, 0.1662], ["Ga", 0.1667, 0.1667, 0.1662], ["Ga", 0.3333, 0.5, 0.1662], ["Ga", 0.5, 0.8333, 0.1662], ["Ga", 0.5, 0.3333, 0.1662], ["Ga", 0.6667, 0.6667, 0.1662], ["Ga", 0.8333, 1.0, 0.1662], ["Ga", 0.6667, 0.1667, 0.1662], ["Ga", 0.8333, 0.5, 0.1662], ["Ga", 0.0, 0.8333, 0.1662], ["Ga", 1.0, 0.3333, 0.1662], ["N", 0.0, 0.5, 0.1798], ["N", 0.1667, 0.8333, 0.1798], ["N", 0.0, 0.0, 0.1798], ["N", 0.1667, 0.3333, 0.1798], ["N", 0.3333, 0.6667, 0.1798], ["N", 0.3333, 0.1667, 0.1798], ["N", 0.5, 0.5, 0.1798], ["N", 0.6667, 0.8333, 0.1798], ["N", 0.5, 0.0, 0.1798], ["N", 0.6667, 0.3333, 0.1798], ["N", 0.8333, 0.6667, 0.1798], ["N", 0.8333, 0.1667, 0.1798], ["Ga", 0.0, 0.5, 0.2216], ["Ga", 0.1667, 0.8333, 0.2216], ["Ga", 0.0, 0.0, 0.2216], ["Ga", 0.1667, 0.3333, 0.2216], ["Ga", 0.3333, 0.6667, 0.2216], ["Ga", 0.3333, 0.1667, 0.2216], ["Ga", 0.5, 0.5, 0.2216], ["Ga", 0.6667, 0.8333, 0.2216], ["Ga", 0.5, 0.0, 0.2216], ["Ga", 0.6667, 0.3333, 0.2216], ["Ga", 0.8333, 0.6667, 0.2216], ["Ga", 0.8333, 0.1667, 0.2216], ["N", 0.1667, 0.6667, 0.2352], ["N", 0.3333, 1.0, 0.2352], ["N", 0.1667, 0.1667, 0.2352], ["N", 0.3333, 0.5, 0.2352], ["N", 0.5, 0.8333, 0.2352], ["N", 0.5, 0.3333, 0.2352], ["N", 0.6667, 0.6667, 0.2352], ["N", 0.8333, 1.0, 0.2352], ["N", 0.6667, 0.1667, 0.2352], ["N", 0.8333, 0.5, 0.2352], ["N", 0.0, 0.8333, 0.2352], ["N", 1.0, 0.3333, 0.2352], ["H", 0.3333, 1.0, 0.257], ["H", 0.1667, 0.1667, 0.257], ["H", 0.3333, 0.5, 0.257], ["H", 0.5, 0.8333, 0.257], ["H", 0.6667, 0.6667, 0.257], ["H", 0.6667, 0.1667, 0.257], ["H", 0.8333, 0.5, 0.257], ["H", 0.0, 0.8333, 0.257], ["H", 1.0, 0.3333, 0.257], ["O", 0.8758, 0.5874, 0.7709], ["O", 0.6113, 0.4475, 0.6968], ["O", 0.3994, 0.0514, 0.6893], ["O", 0.9561, 0.1175, 0.6779], ["O", 0.2026, 0.3209, 0.9611], ["O", 0.3005, 0.6663, 0.9626], ["Ta", 0.6563, 0.497, 0.656], ["Ta", 0.3434, 0.0109, 0.9346], ["O", 0.1963, 0.8073, 0.6374], ["Ta", 0.7678, 0.0038, 0.6665], ["O", 0.1969, 0.1075, 0.6924], ["O", 0.8137, 0.659, 0.9611], ["Ta", 0.8427, 0.03, 0.9354], ["O", 0.8875, 0.3639, 0.809], ["O", 0.9909, 0.541, 0.9617], ["O", 0.8776, 0.9799, 0.7303], ["O", 0.9809, 0.873, 0.7676], ["Ta", 0.6621, 0.675, 0.9375], ["O", 0.4418, 0.9567, 0.7574], ["Ta", 0.9682, 0.0392, 0.766], ["O", 0.1398, 0.4424, 0.7813], ["O", 0.6528, 0.1842, 0.7906], ["O", 0.341, 0.3432, 0.7752], ["Si", 0.5495, 0.792, 0.8187], ["O", 0.5542, 0.7344, 0.8496], ["Ta", 0.6745, 0.1863, 0.892], ["O", 0.3664, 0.2147, 0.9161], ["O", 0.7369, 0.0634, 0.9073], ["O", 0.6411, 0.0518, 0.6824], ["O", 0.9528, 0.1952, 0.8302], ["Si", 0.5474, 0.6674, 0.7625], ["O", 0.1844, 0.8388, 0.9612], ["O", 0.154, 0.7257, 0.7669], ["O", 0.9912, 0.6623, 0.9164], ["O", 0.5585, 0.6961, 0.9071], ["O", 0.1631, 0.8965, 0.7238], ["O", 0.4953, 0.0745, 0.907], ["O", 0.9655, 0.3694, 0.6834], ["O", 0.0955, 0.2088, 0.7471], ["O", 0.3824, 0.1665, 0.7344], ["Ta", 0.4287, 0.3112, 0.8803], ["Si", 0.2603, 0.7236, 0.6543], ["O", 0.1138, 0.3109, 0.6405], ["O", 0.694, 0.367, 0.9625], ["O", 0.3246, 0.2128, 0.8486], ["O", 0.9948, 0.8376, 0.8672], ["O", 0.0739, 0.4003, 0.8679], ["Si", 0.4875, 0.6346, 0.8765], ["O", 0.2913, 0.2019, 0.6364], ["O", 0.2809, 0.8305, 0.915], ["O", 0.9815, 0.5821, 0.7192], ["O", 0.8433, 0.1881, 0.6381], ["O", 0.1009, 0.1061, 0.7996], ["Ta", 0.2246, 0.3978, 0.7484], ["Ta", 0.2777, 0.2329, 0.8092], ["O", 0.1622, 0.6329, 0.6802], ["O", 0.0149, 0.9951, 0.636], ["Ta", 0.2385, 0.6485, 0.7872], ["Ta", 0.8186, 0.4954, 0.9368], ["O", 0.5225, 0.5537, 0.9617], ["Ta", 0.9989, 0.735, 0.7439], ["O", 0.4687, 0.0207, 0.9621], ["O", 0.6294, 0.7765, 0.7375], ["O", 0.8368, 0.0708, 0.7832], ["O", 0.6471, 0.956, 0.8219], ["O", 0.5009, 0.056, 0.6368], ["O", 0.3779, 0.61, 0.7615], ["Si", 0.1955, 0.4534, 0.8924], ["O", 0.8094, 0.6473, 0.6395], ["O", 0.6035, 0.7263, 0.7941], ["O", 0.4055, 0.8335, 0.6701], ["O", 0.7336, 0.8391, 0.6864], ["O", 0.4009, 0.7706, 0.8079], ["O", 0.5817, 0.5436, 0.7542], ["O", 0.6591, 0.354, 0.6377], ["O", 0.5845, 0.2973, 0.8771], ["O", 0.8366, 0.8498, 0.9169], ["O", 0.6911, 0.9025, 0.634], ["Si", 0.0588, 0.5153, 0.7014], ["O", 0.3542, 0.4008, 0.7195], ["O", 0.986, 0.4673, 0.6337], ["O", 0.142, 0.5098, 0.9181], ["O", 0.1455, 0.4723, 0.7236], ["O", 0.2375, 0.376, 0.8254], ["Ta", 0.7734, 0.1444, 0.8165], ["O", 0.7026, 0.5489, 0.9158], ["Ta", 0.1818, 0.1884, 0.9346], ["Ta", 0.0772, 0.3927, 0.8281], ["O", 0.2984, 0.6288, 0.6345], ["O", 0.154, 0.9914, 0.917], ["O", 0.8278, 0.1464, 0.9618], ["O", 0.7037, 0.8505, 0.96], ["O", 0.3254, 0.5892, 0.8776], ["Ta", 0.7612, 0.4122, 0.7877], ["O", 0.7161, 0.1756, 0.8535], ["O", 0.6229, 0.326, 0.7539], ["O", 0.2513, 0.3452, 0.9011], ["O", 0.8453, 0.7302, 0.7216], ["O", 0.2859, 0.1217, 0.9623], ["Ta", 0.481, 0.1226, 0.7684], ["O", 0.3617, 0.1203, 0.7967], ["O", 0.5033, 0.4988, 0.8706], ["O", 0.5152, 0.5058, 0.6379], ["O", 0.0103, 0.1413, 0.9145], ["O", 0.6584, 0.4362, 0.8123], ["Si", 0.9773, 0.3371, 0.65], ["Ta", 0.1723, 0.6733, 0.9384], ["Ta", 0.9915, 0.83, 0.904], ["O", 0.0085, 0.0405, 0.9602], ["Si", 0.2783, 0.0424, 0.71], ["O", 0.1386, 0.5913, 0.8213], ["Ta", 0.1292, 0.1456, 0.6584], ["Si", 0.4837, 0.0005, 0.6689], ["O", 0.8035, 0.3531, 0.9111], ["Ta", 0.5098, 0.3869, 0.7308], ["Si", 0.7715, 0.8247, 0.719]]}, "structure_after_r2scan": {"lattice_angstrom": [[9.567, 5.524, 0.0], [-9.567, 5.524, 0.0], [0.0, 0.0, 46.887]], "sites_fractional": [["Ga", 0.9996, 0.4985, 0.596], ["Ga", 0.1702, 0.8278, 0.6002], ["Ga", 0.0005, 0.9963, 0.5966], ["Ga", 0.1636, 0.3322, 0.5984], ["Ga", 0.3297, 0.6618, 0.5968], ["Ga", 0.3303, 0.1686, 0.5991], ["Ga", 0.4991, 0.4992, 0.5982], ["Ga", 0.6666, 0.8373, 0.5971], ["Ga", 0.4975, 0.0025, 0.5998], ["Ga", 0.6662, 0.3313, 0.598], ["Ga", 0.833, 0.6654, 0.5995], ["Ga", 0.8326, 0.1655, 0.5973], ["N", 0.1647, 0.664, 0.5831], ["N", 0.3302, 0.0013, 0.5857], ["N", 0.1638, 0.1669, 0.5841], ["N", 0.3323, 0.4945, 0.5847], ["N", 0.497, 0.8346, 0.5852], ["N", 0.4992, 0.3321, 0.585], ["N", 0.6667, 0.6688, 0.5854], ["N", 0.8362, 0.0013, 0.5838], ["N", 0.6666, 0.1659, 0.5849], ["N", 0.8312, 0.4996, 0.5845], ["N", 0.0017, 0.8286, 0.5859], ["N", 0.9994, 0.33, 0.5835], ["Ga", 0.1663, 0.6669, 0.5425], ["Ga", 0.3326, 0.0001, 0.5439], ["Ga", 0.1666, 0.1672, 0.5429], ["Ga", 0.3329, 0.4987, 0.543], ["Ga", 0.4994, 0.8342, 0.5433], ["Ga", 0.4996, 0.3328, 0.5433], ["Ga", 0.667, 0.667, 0.5434], ["Ga", 0.8342, 0.0008, 0.5425], ["Ga", 0.6664, 0.1665, 0.5432], ["Ga", 0.8329, 0.5002, 0.5431], ["Ga", 0.0007, 0.8319, 0.5436], ["Ga", 0.0003, 0.3327, 0.5425], ["N", 0.0, 0.5, 0.5294], ["N", 0.1667, 0.8333, 0.5294], ["N", 0.0, 0.0, 0.5294], ["N", 0.1667, 0.3333, 0.5294], ["N", 0.3333, 0.6667, 0.5294], ["N", 0.3333, 0.1667, 0.5294], ["N", 0.5, 0.5, 0.5294], ["N", 0.6667, 0.8333, 0.5294], ["N", 0.5, 0.0, 0.5294], ["N", 0.6667, 0.3333, 0.5294], ["N", 0.8333, 0.6667, 0.5294], ["N", 0.8333, 0.1667, 0.5294], ["Ga", 0.0, 0.5, 0.4876], ["Ga", 0.1667, 0.8333, 0.4876], ["Ga", 0.0, 0.0, 0.4876], ["Ga", 0.1667, 0.3333, 0.4876], ["Ga", 0.3333, 0.6667, 0.4876], ["Ga", 0.3333, 0.1667, 0.4876], ["Ga", 0.5, 0.5, 0.4876], ["Ga", 0.6667, 0.8333, 0.4876], ["Ga", 0.5, 0.0, 0.4876], ["Ga", 0.6667, 0.3333, 0.4876], ["Ga", 0.8333, 0.6667, 0.4876], ["Ga", 0.8333, 0.1667, 0.4876], ["N", 0.1667, 0.6667, 0.474], ["N", 0.3333, 1.0, 0.474], ["N", 0.1667, 0.1667, 0.474], ["N", 0.3333, 0.5, 0.474], ["N", 0.5, 0.8333, 0.474], ["N", 0.5, 0.3333, 0.474], ["N", 0.6667, 0.6667, 0.474], ["N", 0.8333, 1.0, 0.474], ["N", 0.6667, 0.1667, 0.474], ["N", 0.8333, 0.5, 0.474], ["N", 0.0, 0.8333, 0.474], ["N", 1.0, 0.3333, 0.474], ["Ga", 0.1667, 0.6667, 0.4322], ["Ga", 0.3333, 1.0, 0.4322], ["Ga", 0.1667, 0.1667, 0.4322], ["Ga", 0.3333, 0.5, 0.4322], ["Ga", 0.5, 0.8333, 0.4322], ["Ga", 0.5, 0.3333, 0.4322], ["Ga", 0.6667, 0.6667, 0.4322], ["Ga", 0.8333, 1.0, 0.4322], ["Ga", 0.6667, 0.1667, 0.4322], ["Ga", 0.8333, 0.5, 0.4322], ["Ga", 0.0, 0.8333, 0.4322], ["Ga", 1.0, 0.3333, 0.4322], ["N", 0.0, 0.5, 0.4186], ["N", 0.1667, 0.8333, 0.4186], ["N", 0.0, 0.0, 0.4186], ["N", 0.1667, 0.3333, 0.4186], ["N", 0.3333, 0.6667, 0.4186], ["N", 0.3333, 0.1667, 0.4186], ["N", 0.5, 0.5, 0.4186], ["N", 0.6667, 0.8333, 0.4186], ["N", 0.5, 0.0, 0.4186], ["N", 0.6667, 0.3333, 0.4186], ["N", 0.8333, 0.6667, 0.4186], ["N", 0.8333, 0.1667, 0.4186], ["Ga", 0.0, 0.5, 0.3768], ["Ga", 0.1667, 0.8333, 0.3768], ["Ga", 0.0, 0.0, 0.3768], ["Ga", 0.1667, 0.3333, 0.3768], ["Ga", 0.3333, 0.6667, 0.3768], ["Ga", 0.3333, 0.1667, 0.3768], ["Ga", 0.5, 0.5, 0.3768], ["Ga", 0.6667, 0.8333, 0.3768], ["Ga", 0.5, 0.0, 0.3768], ["Ga", 0.6667, 0.3333, 0.3768], ["Ga", 0.8333, 0.6667, 0.3768], ["Ga", 0.8333, 0.1667, 0.3768], ["N", 0.1667, 0.6667, 0.3632], ["N", 0.3333, 1.0, 0.3632], ["N", 0.1667, 0.1667, 0.3632], ["N", 0.3333, 0.5, 0.3632], ["N", 0.5, 0.8333, 0.3632], ["N", 0.5, 0.3333, 0.3632], ["N", 0.6667, 0.6667, 0.3632], ["N", 0.8333, 1.0, 0.3632], ["N", 0.6667, 0.1667, 0.3632], ["N", 0.8333, 0.5, 0.3632], ["N", 0.0, 0.8333, 0.3632], ["N", 1.0, 0.3333, 0.3632], ["H", 0.3333, 1.0, 0.3414], ["H", 0.1667, 0.1667, 0.3414], ["H", 0.3333, 0.5, 0.3414], ["H", 0.5, 0.8333, 0.3414], ["H", 0.6667, 0.6667, 0.3414], ["H", 0.6667, 0.1667, 0.3414], ["H", 0.8333, 0.5, 0.3414], ["H", 0.0, 0.8333, 0.3414], ["H", 1.0, 0.3333, 0.3414], ["Ga", 0.9999, 0.504, 0.001], ["Ga", 0.1694, 0.836, 0.0001], ["Ga", 0.0036, 0.0052, 0.9994], ["Ga", 0.1717, 0.3339, 0.9994], ["Ga", 0.3327, 0.6679, 0.001], ["Ga", 0.3287, 0.1618, 0.0007], ["Ga", 0.5013, 0.5041, 0.9999], ["Ga", 0.6716, 0.8371, 1.0], ["Ga", 0.4981, 0.0026, 0.0002], ["Ga", 0.6676, 0.3354, 0.001], ["Ga", 0.8341, 0.6681, 0.0005], ["Ga", 0.8341, 0.1668, 0.0003], ["N", 0.1663, 0.6684, 0.0147], ["N", 0.3332, 0.0, 0.0152], ["N", 0.1672, 0.1684, 0.0147], ["N", 0.3346, 0.5017, 0.0136], ["N", 0.5031, 0.8363, 0.0125], ["N", 0.4976, 0.3335, 0.0124], ["N", 0.6683, 0.6697, 0.0142], ["N", 0.8359, 0.0016, 0.0142], ["N", 0.6675, 0.1679, 0.0135], ["N", 0.8337, 0.5022, 0.0148], ["N", 0.0015, 0.8364, 0.0127], ["N", 0.0034, 0.3362, 0.0121], ["Ga", 0.1665, 0.6672, 0.0557], ["Ga", 0.3331, 0.9998, 0.0558], ["Ga", 0.1664, 0.1667, 0.0556], ["Ga", 0.3333, 0.4999, 0.0552], ["Ga", 0.5008, 0.834, 0.0549], ["Ga", 0.4992, 0.3333, 0.0549], ["Ga", 0.6671, 0.6673, 0.0554], ["Ga", 0.8339, 0.9999, 0.0554], ["Ga", 0.6667, 0.1666, 0.0552], ["Ga", 0.8336, 0.5007, 0.0558], ["Ga", 0.0004, 0.8341, 0.0548], ["Ga", 0.0009, 0.3338, 0.0547], ["N", 0.0, 0.5, 0.069], ["N", 0.1667, 0.8333, 0.069], ["N", 0.0, 0.0, 0.069], ["N", 0.1667, 0.3333, 0.069], ["N", 0.3333, 0.6667, 0.069], ["N", 0.3333, 0.1667, 0.069], ["N", 0.5, 0.5, 0.069], ["N", 0.6667, 0.8333, 0.069], ["N", 0.5, 0.0, 0.069], ["N", 0.6667, 0.3333, 0.069], ["N", 0.8333, 0.6667, 0.069], ["N", 0.8333, 0.1667, 0.069], ["Ga", 0.0, 0.5, 0.1108], ["Ga", 0.1667, 0.8333, 0.1108], ["Ga", 0.0, 0.0, 0.1108], ["Ga", 0.1667, 0.3333, 0.1108], ["Ga", 0.3333, 0.6667, 0.1108], ["Ga", 0.3333, 0.1667, 0.1108], ["Ga", 0.5, 0.5, 0.1108], ["Ga", 0.6667, 0.8333, 0.1108], ["Ga", 0.5, 0.0, 0.1108], ["Ga", 0.6667, 0.3333, 0.1108], ["Ga", 0.8333, 0.6667, 0.1108], ["Ga", 0.8333, 0.1667, 0.1108], ["N", 0.1667, 0.6667, 0.1244], ["N", 0.3333, 1.0, 0.1244], ["N", 0.1667, 0.1667, 0.1244], ["N", 0.3333, 0.5, 0.1244], ["N", 0.5, 0.8333, 0.1244], ["N", 0.5, 0.3333, 0.1244], ["N", 0.6667, 0.6667, 0.1244], ["N", 0.8333, 1.0, 0.1244], ["N", 0.6667, 0.1667, 0.1244], ["N", 0.8333, 0.5, 0.1244], ["N", 0.0, 0.8333, 0.1244], ["N", 1.0, 0.3333, 0.1244], ["Ga", 0.1667, 0.6667, 0.1662], ["Ga", 0.3333, 1.0, 0.1662], ["Ga", 0.1667, 0.1667, 0.1662], ["Ga", 0.3333, 0.5, 0.1662], ["Ga", 0.5, 0.8333, 0.1662], ["Ga", 0.5, 0.3333, 0.1662], ["Ga", 0.6667, 0.6667, 0.1662], ["Ga", 0.8333, 1.0, 0.1662], ["Ga", 0.6667, 0.1667, 0.1662], ["Ga", 0.8333, 0.5, 0.1662], ["Ga", 0.0, 0.8333, 0.1662], ["Ga", 1.0, 0.3333, 0.1662], ["N", 0.0, 0.5, 0.1798], ["N", 0.1667, 0.8333, 0.1798], ["N", 0.0, 0.0, 0.1798], ["N", 0.1667, 0.3333, 0.1798], ["N", 0.3333, 0.6667, 0.1798], ["N", 0.3333, 0.1667, 0.1798], ["N", 0.5, 0.5, 0.1798], ["N", 0.6667, 0.8333, 0.1798], ["N", 0.5, 0.0, 0.1798], ["N", 0.6667, 0.3333, 0.1798], ["N", 0.8333, 0.6667, 0.1798], ["N", 0.8333, 0.1667, 0.1798], ["Ga", 0.0, 0.5, 0.2216], ["Ga", 0.1667, 0.8333, 0.2216], ["Ga", 0.0, 0.0, 0.2216], ["Ga", 0.1667, 0.3333, 0.2216], ["Ga", 0.3333, 0.6667, 0.2216], ["Ga", 0.3333, 0.1667, 0.2216], ["Ga", 0.5, 0.5, 0.2216], ["Ga", 0.6667, 0.8333, 0.2216], ["Ga", 0.5, 0.0, 0.2216], ["Ga", 0.6667, 0.3333, 0.2216], ["Ga", 0.8333, 0.6667, 0.2216], ["Ga", 0.8333, 0.1667, 0.2216], ["N", 0.1667, 0.6667, 0.2352], ["N", 0.3333, 1.0, 0.2352], ["N", 0.1667, 0.1667, 0.2352], ["N", 0.3333, 0.5, 0.2352], ["N", 0.5, 0.8333, 0.2352], ["N", 0.5, 0.3333, 0.2352], ["N", 0.6667, 0.6667, 0.2352], ["N", 0.8333, 1.0, 0.2352], ["N", 0.6667, 0.1667, 0.2352], ["N", 0.8333, 0.5, 0.2352], ["N", 0.0, 0.8333, 0.2352], ["N", 1.0, 0.3333, 0.2352], ["H", 0.3333, 1.0, 0.257], ["H", 0.1667, 0.1667, 0.257], ["H", 0.3333, 0.5, 0.257], ["H", 0.5, 0.8333, 0.257], ["H", 0.6667, 0.6667, 0.257], ["H", 0.6667, 0.1667, 0.257], ["H", 0.8333, 0.5, 0.257], ["H", 0.0, 0.8333, 0.257], ["H", 1.0, 0.3333, 0.257], ["O", 0.8794, 0.5766, 0.7707], ["O", 0.6122, 0.4381, 0.6968], ["O", 0.4033, 0.0427, 0.6895], ["O", 0.962, 0.1179, 0.6785], ["O", 0.205, 0.3148, 0.9612], ["O", 0.3021, 0.6601, 0.9628], ["Ta", 0.6594, 0.4945, 0.6563], ["Ta", 0.3431, 0.0023, 0.9345], ["O", 0.1984, 0.8025, 0.6377], ["Ta", 0.7741, 0.9999, 0.6662], ["O", 0.1995, 0.0974, 0.6922], ["O", 0.8179, 0.6549, 0.961], ["Ta", 0.846, 0.0246, 0.9355], ["O", 0.8913, 0.3545, 0.8091], ["O", 0.9927, 0.533, 0.9615], ["O", 0.8819, 0.973, 0.7308], ["O", 0.9846, 0.8637, 0.7679], ["Ta", 0.6662, 0.67, 0.9376], ["O", 0.4448, 0.9452, 0.7582], ["Ta", 0.9716, 0.0295, 0.7667], ["O", 0.1456, 0.4354, 0.7815], ["O", 0.6582, 0.1759, 0.7904], ["O", 0.3449, 0.3334, 0.7748], ["Si", 0.5567, 0.7834, 0.8185], ["O", 0.5646, 0.7221, 0.8488], ["Ta", 0.6751, 0.1771, 0.8922], ["O", 0.3679, 0.2038, 0.9168], ["O", 0.7386, 0.0555, 0.9075], ["O", 0.6455, 0.0441, 0.6823], ["O", 0.9574, 0.1869, 0.8301], ["Si", 0.5522, 0.6605, 0.7618], ["O", 0.1847, 0.831, 0.9611], ["O", 0.1572, 0.7181, 0.7671], ["O", 0.9935, 0.6526, 0.9163], ["O", 0.5638, 0.689, 0.9066], ["O", 0.1669, 0.8876, 0.7239], ["O", 0.4958, 0.0639, 0.9069], ["O", 0.9678, 0.3645, 0.6834], ["O", 0.0975, 0.2011, 0.7477], ["O", 0.3847, 0.1558, 0.7346], ["Ta", 0.4282, 0.3002, 0.8807], ["Si", 0.2627, 0.7181, 0.6545], ["O", 0.117, 0.3079, 0.6405], ["O", 0.6947, 0.3623, 0.9626], ["O", 0.3271, 0.2012, 0.8489], ["O", 0.9942, 0.8262, 0.8673], ["O", 0.08, 0.3911, 0.8678], ["Si", 0.4945, 0.6251, 0.876], ["O", 0.2914, 0.1955, 0.6364], ["O", 0.281, 0.8221, 0.9148], ["O", 0.9847, 0.5739, 0.7192], ["O", 0.8467, 0.1834, 0.638], ["O", 0.1078, 0.0986, 0.7997], ["Ta", 0.2292, 0.3895, 0.7485], ["Ta", 0.2844, 0.2255, 0.8093], ["O", 0.1666, 0.6263, 0.6804], ["O", 0.0124, 0.9928, 0.6364], ["Ta", 0.2426, 0.6411, 0.7875], ["Ta", 0.8206, 0.4881, 0.9368], ["O", 0.5258, 0.5475, 0.9615], ["Ta", 0.003, 0.7262, 0.7443], ["O", 0.4691, 0.015, 0.9621], ["O", 0.6323, 0.7667, 0.7361], ["O", 0.839, 0.0581, 0.7839], ["O", 0.6496, 0.9474, 0.8228], ["O", 0.5042, 0.05, 0.637], ["O", 0.3825, 0.6011, 0.7612], ["Si", 0.2025, 0.4471, 0.8921], ["O", 0.8112, 0.6444, 0.6393], ["O", 0.6123, 0.7242, 0.7929], ["O", 0.409, 0.826, 0.6701], ["O", 0.7442, 0.8357, 0.6859], ["O", 0.4055, 0.7571, 0.8086], ["O", 0.5851, 0.535, 0.7543], ["O", 0.6614, 0.3519, 0.6377], ["O", 0.5848, 0.2872, 0.8778], ["O", 0.8405, 0.8445, 0.9172], ["O", 0.6919, 0.8966, 0.6342], ["Si", 0.0632, 0.5087, 0.7017], ["O", 0.3564, 0.3903, 0.7194], ["O", 0.9878, 0.4625, 0.6338], ["O", 0.1493, 0.5044, 0.9176], ["O", 0.1486, 0.4634, 0.7236], ["O", 0.2427, 0.3674, 0.8253], ["Ta", 0.7768, 0.1354, 0.8169], ["O", 0.7074, 0.5442, 0.9156], ["Ta", 0.1834, 0.1809, 0.935], ["Ta", 0.0818, 0.3841, 0.828], ["O", 0.2992, 0.6239, 0.6341], ["O", 0.1532, 0.9822, 0.9172], ["O", 0.8301, 0.1412, 0.9617], ["O", 0.7059, 0.8451, 0.96], ["O", 0.3324, 0.5812, 0.8768], ["Ta", 0.7635, 0.4022, 0.7879], ["O", 0.7197, 0.1684, 0.8537], ["O", 0.6256, 0.3161, 0.754], ["O", 0.257, 0.3379, 0.9011], ["O", 0.8509, 0.7235, 0.7216], ["O", 0.283, 0.1115, 0.9628], ["Ta", 0.4842, 0.1121, 0.7685], ["O", 0.368, 0.1122, 0.797], ["O", 0.5076, 0.4877, 0.8708], ["O", 0.5175, 0.501, 0.638], ["O", 0.0135, 0.137, 0.9146], ["O", 0.6596, 0.4255, 0.8122], ["Si", 0.9805, 0.3327, 0.6501], ["Ta", 0.1738, 0.6651, 0.9383], ["Ta", 0.9919, 0.8197, 0.9039], ["O", 0.01, 0.0347, 0.9604], ["Si", 0.2815, 0.0333, 0.71], ["O", 0.1414, 0.5827, 0.8213], ["Ta", 0.1316, 0.1412, 0.6589], ["Si", 0.4879, 0.9929, 0.6689], ["O", 0.8039, 0.343, 0.9116], ["Ta", 0.5127, 0.378, 0.731], ["Si", 0.7781, 0.8187, 0.7188]]}, "definitions": "The barrier for holes is the channel's valence edge less the insulator's, and that for electrons is the insulator's conduction edge less the channel's. By our own rule, the glass's valence edge passes over one filled level for every 20 anions, which in oxides usually puts it 0.2 to 0.7 eV under the highest, and with nitrogen can put it further. Its conduction edge passes over up to as many empty levels that are spread over fewer than ten atoms.", "run_times": ["r²SCAN and HSE06 on the channel's crystal (4 atoms): 11 s on 16 vCPUs (Intel Xeon).", "melt, quench and vibrations of the glass with PET-MAD, 6 runs (104 atoms): 1,249 to 1,874 s each on 4 vCPUs (AMD EPYC, Intel Xeon).", "r²SCAN relaxation of the glass in the DFT code, 6 runs (104 atoms): 142 to 403 s each on 16 vCPUs (AMD EPYC, Intel Xeon).", "levels of the glass in the DFT code, once with HSE06 and twice with dielectric-dependent PBE0, 6 runs (104 atoms): 232 to 567 s each on 16 vCPUs (AMD EPYC, Intel Xeon).", "melt and quench of the insulator on the channel with PET-MAD, 10 runs (284 atoms): 684 to 1,584 s each on 16 vCPUs (AMD EPYC, Intel Xeon).", "r²SCAN relaxation of the stack in the DFT code, 10 runs (374 atoms): 424 to 780 s each on 16 vCPUs (AMD EPYC)."]}